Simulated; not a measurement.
{"defect": "C in place of Si (an antisite)", "passivant": "F", "place": "0.7 Å into the 4H-SiC from interface 1, the Si face, (0001), of 4H-SiC under nitrided SiO₂", "stack": "nitrided SiO₂ on the polar faces of 4H-SiC", "series": ["F beside C on the Si site of 4H-SiC in a stack of nitrided SiO₂ on the polar faces of 4H-SiC, by its depth at interface 1, the Si face, (0001), of 4H-SiC under nitrided SiO₂"], "model": "The clean cell has 283 atoms and is 11.1 × 11.1 Å in the plane. It repeats 15 Å of 4H-SiC and 12 Å of amorphous SiO₂, with no vacuum. In the plane the 4H-SiC has r²SCAN's lattice constant (a = 3.078 Å). The film is one small, fully bonded network of about 2.3 g/cm³, which stands in for the glass. It has five N atoms near interface 1, but its band edges and permittivity are taken as the pure oxide's. Interface 1 has six Si–O and five Si–N bonds to the film, with one C adatom on three Si. Interface 2 has three C–Si and three C–O bonds to the film, with eight threefold N atoms in place of C. The cell is one of 48 networks that were annealed by switching bonds under a model of springs, with three H atoms on chosen sorts of site. The learned potential PET-MAD relaxed the lowest, and r²SCAN chose among eight for a low energy, a clean gap, a small field in the channel and a usual density. The cell was aged until 47 anneals and pushes with PET-MAD proposed nothing that r²SCAN put 0.01 eV lower. r²SCAN then relaxed its atoms and its period. A real interface has many local structures, and this is only one.", "method": "Plane-wave PAW DFT in our DFT code, with waves that fade out about a cutoff of 510 eV and end at 561, the one k-point (¼, ¼, ¼) and 0.01 eV of Gaussian smearing. The meta-GGA r²SCAN and the screened hybrid HSE06 each relaxed all the atoms, at a fixed lattice. The learned potential PET-MAD, which knows no charge, relaxed 54 starts of the bare defect and 92 with the passivant, and proposed their forms. Rough neutral single points, and then the relaxed states' orbitals, suggested which charges could be stable with the Fermi level between about -1.6 and 4.7 eV on HSE06's scale below. No charge past ±4 was tried, nor past ±2 in a cell that differs from the clean one only by an O atom or an added H. r²SCAN relaxed the likeliest forms, and any that were built by rule, with the charge +2, +1, 0, −1 or −2 when bare and +3, +2, +1, 0 or −1 with the passivant. In each charge that the bare defect or the passivated one held, it also relaxed any new form among the lowest two that another learned potential found from those forms and 32 or more distortions. For the bare and the passivated defect that search had two rounds, whose starts and forms are counted together, repeats included. The second had more and other distortions, and handed up to twice as many forms to r²SCAN. In the end, in the model of the images, one Gaussian and its dipole were replaced, unless that gave a lower energy, by three Gaussian charges of either sign, at the defect's centre and 4 Å above and below it, which add up to its own and are fitted to the far atoms' potential. The forms were then ranked again. HSE06 relaxed the lowest of them, and further starts. Each charge's lowest state was then solved again with a free spin and a search for lower electronic states. A charge counts only if it stays at the defect, and its periodic images are removed by this study's own solution of Komsa and Pasquarello's model for layered dielectrics. The single points are only of the charges that HSE06 holds. So small a cell can't show a shallow level. A layer's band edges are calculated apart, in the same functional on a k-mesh, and lined up by the potential at its inner atoms. They are the bulk material's, and lack a thin layer's confinement, though a monolayer's are those of the lone sheet. A crystal's have r²SCAN's shift from spin–orbit coupling, which nothing else has, and a glass's lie in the tails of its bands. No energy has vibrations or temperature.", "known_errors": "Against 10 measured activation energies of H₂'s reaction with dangling bonds and of the H's loss, with zero-point terms, HSE06 was 0.35 eV off on average (16% of their size). That missed our marks, but beat predicting no change between like cases. The others' mean misses were: HISS 0.36 eV (17%), r²SCAN 0.39 eV (18%). At the Si and Ge of a channel, its barriers counted from H₂ in the gas were on average 0.33 eV too low (21%), and its energies to free an H atom 0.48 eV too high (18%). Some of the measured barriers count from H₂ dissolved in the oxide, which could move that first error by 0.1 eV (6%) either way. Those are all in Si, SiGe, SiC or SiO₂, and no other material's, passivant's or step's energy was checked. r²SCAN's anharmonic X–H stretches were on average 2.6% from 12 measured ones, some of them on free surfaces. That failed our check, as it did no better between like cases than predicting no change. Against 10 measured levels of dangling bonds at Si and SiC under SiO₂, HSE06 was 0.58 eV off on average (28% of the gap). That failed our check, as it did no better between like cases than predicting no change. On Si its +1/0 levels were on average 0.31 eV too low (28%), and its 0/−1 levels 0.13 eV too high (12%). On SiC those of a C adatom over a second-layer C, which may not be the measured centre, were 2.01 eV too high (62%). On the hollow site, which was tried afterwards, its +1/0 level was 0.43 eV too low (13%), and its 0/−1 level 0.92 eV too high (28%). Against 46 measured levels of main-group defects in bulk crystals, placed in the middle of such stacks' channels, HSE06 gave a value for 43, and was 0.13 eV off on average (7% of the gap). That missed our marks, but beat predicting no change between like cases. Against 24 measured levels of transition metals placed likewise, HSE06 was 0.18 eV off on average (13% of the gap). That passed our check. Against 9 measured levels in insulators, which are less surely assigned, HSE06 gave a value for 7, and was 0.54 eV off on average (8% of the insulator's calculated gap), mostly too low. That missed our marks, but beat predicting no change between like cases. Against 36 measured valence offsets at insulators, HSE06 was 0.73 eV off on average (36% of their size), mostly too low. That missed our marks, but beat predicting no change between like cases. HSE06's isotropic hyperfine couplings were a median of 22% from 9 measured ones. That missed our marks, but beat predicting no change between like cases. A 4×4 k-mesh moved r²SCAN's formation energies of seven defects by up to 0.03 eV (about 1%) in a stack on Si that is 12 Å wide, and a Si vacancy's by 0.18 eV (about 5%) in one of 11 Å. The search for forms had one round unless the method says two, and it can miss a lower one, above all in a glass. After one round, a harder search put some charge over 0.1 eV lower in r²SCAN in 18 of 70 random defects, by 0.55 eV on average (19% of those formation energies) and up to 1.3. After two, a third round did so in 8 of 50 others, by 0.47 eV on average (23% of those formation energies) and up to 1.0. A state with fewer than two unpaired electrons had our DFT code's light search for lower electronic states, and its standard one lowered none of 180 such states. In 139 defects, VASP's r²SCAN levels on the same structures differed by 0.02 eV on average (0.8% of the first layer's HSE06 gap). In 73 cases drawn at random, a wider search from another seed found a passivated form over 0.1 eV lower in r²SCAN for 21, by up to 3.44 eV (74% of its binding energy). In 69 cases, VASP's r²SCAN binding energy on the same structures differed by 0.03 eV on average (0.5%).", "notes": ["The lone interstitial: In HSE06's charge +1 it brings the new bonds Si81–F284 and C96–F284. In HSE06's charge −1 it brings the new bonds Si106–F284, Si109–F284 and Si116–F284.", "At a level outside the gap of 4H-SiC, one of the two charges would in time give its carrier to those bands. It stays at the defect here, since this thin cell's gap is wider or its own atoms hold it.", "With the passivant: The defect may have further levels in its own layer's wider gap, since a charge whose orbital lies in the bands of 4H-SiC can't be kept on it here.", "The interstitial F that some binding energies count from isn't at the named place in every charge. In HSE06 its charge −1 lies 5.1 Å into the 4H-SiC."], "conventions": "Edges, levels and orbitals count from each functional's own valence edge of 4H-SiC, where that layer comes nearest to the bare defect, though a lone interstitial inside that layer counts from the edge at its own place. A built-in field makes that edge vary with depth, which moves any energy that changes the charge. A binding energy is what it takes to remove the passivant, and a reaction energy is negative where passivation gives energy off. An energy at an edge or at mid-gap has the Fermi level there in 4H-SiC, and each defect in its lowest held charge. Atoms keep their numbers in the clean stack, added ones follow those, and z runs across the layers. Each near atom is at its periodic image nearest the defect, so a bond may cross the cell's edge. An IAO charge is an atom's charge in our DFT code's intrinsic atomic orbitals.", "band_edges_eV": {"HSE06": {"4H-SiC": {"valence": 0.0, "conduction": 3.13}, "amorphous SiO₂": {"valence": -2.55, "conduction": 4.92}}, "HISS": {"4H-SiC": {"valence": 0.0, "conduction": 3.67}, "amorphous SiO₂": {"valence": -2.93, "conduction": 5.61}}, "TASK": {"4H-SiC": {"valence": 0.0, "conduction": 2.96}, "amorphous SiO₂": {"valence": -2.39, "conduction": 6.11}}, "r²SCAN": {"4H-SiC": {"valence": 0.0, "conduction": 2.6}, "amorphous SiO₂": {"valence": -2.12, "conduction": 4.24}}, "G₀W₀ from HSE06, in the bulk crystal, on HSE06's scale, with no like correction to the defect's levels": {"known_error": "G₀W₀'s edges aren't shown to be better than the hybrids'. It has no vertex terms or vibrations, its gap of Si is 1.41 eV, or 26% over the 1.12 measured at room temperature, and a start from r²SCAN made seven crystals' gaps 6 to 15% narrower.", "4H-SiC": {"valence": -0.68, "conduction": 3.01}}}, "binding_energy_eV": {"against a free F atom": {"with both in charge +2": {"HSE06": 4.38, "HISS": 4.64}, "with both in charge +1": {"HSE06": 6.04, "HISS": 6.16, "r²SCAN": 6.14}, "with both in charge 0": {"HSE06": 4.64, "HISS": 4.9, "r²SCAN": 5.01}, "with both in charge −1": {"HSE06": 6.43, "HISS": 6.52, "r²SCAN": 6.51}, "at the valence edge": {"HSE06": 6.04, "HISS": 6.16, "r²SCAN": 6.14}, "at mid-gap": {"HSE06": 4.81, "HISS": 5.1, "r²SCAN": 5.25}, "at the conduction edge": {"HSE06": 6.34, "HISS": 6.52, "r²SCAN": 6.51}}, "against interstitial F, as found at one place 7.3 Å into the 4H-SiC": {"at the valence edge, where HSE06 gives that the charge +1": {"HSE06": 5.88, "r²SCAN": 6.15}, "at mid-gap, where HSE06 gives that the charge −1": {"HSE06": 5.15, "r²SCAN": 5.21}, "at the conduction edge, where HSE06 gives that the charge −1": {"HSE06": 5.11, "r²SCAN": 5.18}}}, "reaction_energy_at_mid-gap_eV": {"exchanging atoms with F₂ molecules": {"HSE06": -4.04, "HISS": -4.45, "r²SCAN": -4.39}, "from HF, giving off 1/2 H₂": {"HSE06": -1.13, "HISS": -1.41, "r²SCAN": -1.58}}, "effect on the gap of 4H-SiC": {"bare, it has a deep level in the gap; with the passivant, it has a deep level in the gap": ["HSE06", "HISS", "TASK", "r²SCAN"]}, "lowest_held_charges_as_the_Fermi_level_rises_through_that_gap": {"bare": {"HSE06": ["+1", "0"], "HISS": ["+1", "0", "−1"], "TASK": ["+1", "0", "−1", "−2"], "r²SCAN": ["+1", "0", "−1"]}, "passivated": {"HSE06": ["+1", "−1"], "HISS": ["+1", "−1"], "TASK": ["+1", "−1"], "r²SCAN": ["+1", "−1"]}}, "charge_transition_levels_eV": {"bare": {"+2/+1": {"HSE06": -0.46, "HISS": -0.43, "TASK": -0.78}, "+1/0": {"HSE06": 0.34, "HISS": 0.78, "TASK": 0.02, "r²SCAN": 0.07}, "0/−1": {"HSE06": 3.22, "HISS": 3.62, "TASK": 2.41, "r²SCAN": 2.57}, "−1/−2": {"HSE06": 3.27, "HISS": 3.76, "TASK": 2.92, "r²SCAN": 2.93}}, "passivated": {"+3/+2, which are never the lowest together in HSE06": {"HSE06": 1.42, "HISS": 1.74, "TASK": 1.2, "r²SCAN": 0.97}, "+3/+1": {"HSE06": -0.35, "HISS": -0.1, "TASK": -0.84, "r²SCAN": -0.76}, "+2/+1, which are never the lowest together in HSE06": {"HSE06": -2.12, "HISS": -1.95, "TASK": -2.88, "r²SCAN": -2.5}, "+1/0, which are never the lowest together in HSE06": {"HSE06": 1.74, "HISS": 2.04, "TASK": 1.17, "r²SCAN": 1.19}, "+1/−1": {"HSE06": 1.59, "HISS": 2.02, "TASK": 1.09, "r²SCAN": 1.13}, "0/−1, which are never the lowest together in HSE06": {"HSE06": 1.44, "HISS": 1.99, "TASK": 1.01, "r²SCAN": 1.07}}}, "agreement_of_the_functionals": {"spread_of_the_binding_energy_at_mid-gap": "0.44 eV, or 9% of HSE06's binding energy", "all_give_the_reaction_with_the_elements_one_sign": true}, "bare_at_mid-gap_in_HSE06": [{"charge": "0", "net_spin_moment_mu_B": 0, "atoms": [{"atom": "C284", "bonds_angstrom": {"N185": 1.535, "C165": 1.64, "C156": 1.675, "C151": 1.725}, "bond_angles_degrees": [105.1, 108.6, 109.1, 109.9, 110.9, 113.1], "iao_charge": 0.19}], "new_bonds_angstrom": {"C151–C284": 1.73, "C156–C284": 1.68, "C165–C284": 1.64, "N185–C284": 1.54}, "largest_move_of_a_host_atom_angstrom": {"within 5 Å": 0.36, "beyond": 0.18}, "included_correction_for_periodic_images_eV": 0.0}], "passivated_in_HSE06": [{"charge": "+3", "net_spin_moment_mu_B": 0, "atoms": [{"atom": "C284", "bonds_angstrom": {"N185": 1.343, "C156": 1.502, "C165": 1.519}, "bond_angles_degrees": [117.1, 121.3, 121.6], "iao_charge": 0.29}, {"atom": "F285", "bonds_angstrom": {"Si166": 1.593}, "iao_charge": -0.52}, {"atom": "C156", "bonds_angstrom": {"C284": 1.502, "C151": 1.707, "Si174": 2.037, "Si141": 2.049}, "bond_angles_degrees": [93.4, 94.2, 110.4, 112.0, 123.7, 123.7], "iao_charge": -0.49, "iao_charge_in_the_clean_stack": -1.09}, {"atom": "Si171", "bonds_angstrom": {"N189": 1.702, "C155": 1.861, "C153": 1.889, "C181": 1.982}, "bond_angles_degrees": [94.7, 95.4, 103.1, 111.6, 121.2, 121.5], "iao_charge": 1.25, "iao_charge_in_the_clean_stack": 1.16}, {"atom": "Si166", "bonds_angstrom": {"F285": 1.593, "C159": 1.848, "C151": 1.931, "C152": 1.967}, "bond_angles_degrees": [103.0, 103.8, 106.8, 109.5, 110.2, 122.1], "iao_charge": 1.34, "iao_charge_in_the_clean_stack": 1.0}, {"atom": "C181", "bonds_angstrom": {"H182": 1.086, "C152": 1.676, "Si178": 1.913, "Si168": 1.929, "Si171": 1.982}, "iao_charge": -0.73, "iao_charge_in_the_clean_stack": -0.79}], "new_bonds_angstrom": {"C151–C156": 1.71, "C152–C181": 1.68, "C156–C284": 1.5, "C165–C284": 1.52, "Si166–F285": 1.59, "Si171–C181": 1.98, "N185–C284": 1.34}, "broken_bonds_angstrom": {"C156–Si171": 3.81, "Si166–C181": 2.93}, "largest_move_of_a_host_atom_angstrom": {"within 5 Å": 1.05, "beyond": 0.31}, "localised_orbitals": [{"eV": 1.69, "spin": "both", "filling": 0.0, "share_on_the_near_atoms": 0.67, "largest_shares": {"C284": 0.28, "N185": 0.13, "C151": 0.05}}], "included_correction_for_periodic_images_eV": 0.79}, {"charge": "+2", "net_spin_moment_mu_B": 1, "atoms": [{"atom": "C284", "bonds_angstrom": {"N185": 1.347, "C156": 1.504, "C165": 1.52}, "bond_angles_degrees": [117.1, 121.3, 121.6], "iao_charge": 0.27}, {"atom": "F285", "bonds_angstrom": {"Si166": 1.6}, "iao_charge": -0.52}, {"atom": "Si171", "bonds_angstrom": {"N189": 1.744, "C155": 1.857, "C153": 1.878}, "bond_angles_degrees": [113.0, 117.5, 118.8], "iao_charge": 0.93, "iao_charge_in_the_clean_stack": 1.16}, {"atom": "C156", "bonds_angstrom": {"C284": 1.504, "C151": 1.685, "Si174": 2.022, "Si141": 2.039}, "bond_angles_degrees": [93.4, 95.3, 111.0, 112.5, 122.7, 122.8], "iao_charge": -0.48, "iao_charge_in_the_clean_stack": -1.09}, {"atom": "Si166", "bonds_angstrom": {"F285": 1.6, "C159": 1.852, "C151": 1.909, "C152": 1.919}, "bond_angles_degrees": [102.7, 104.6, 107.4, 108.2, 108.8, 124.5], "iao_charge": 1.34, "iao_charge_in_the_clean_stack": 1.0}, {"atom": "C181", "bonds_angstrom": {"H182": 1.084, "C152": 1.677, "Si178": 1.831, "Si168": 1.851}, "bond_angles_degrees": [65.2, 70.1, 111.0, 112.7, 120.4, 124.0], "iao_charge": -0.69, "iao_charge_in_the_clean_stack": -0.79}], "new_bonds_angstrom": {"C151–C156": 1.68, "C152–C181": 1.68, "C156–C284": 1.5, "C165–C284": 1.52, "Si166–F285": 1.6, "N185–C284": 1.35}, "broken_bonds_angstrom": {"C156–Si171": 3.2, "Si166–C181": 2.79}, "largest_move_of_a_host_atom_angstrom": {"within 5 Å": 1.08, "beyond": 0.24}, "hirshfeld_spins": {"Si171": 0.41}, "hyperfine_couplings_MHz": [{"atom": "Si171", "isotope": "Si-29", "isotropic": -301.9, "principal_values": [-425.7, -240.3, -239.8]}, {"atom": "C155", "isotope": "C-13", "isotropic": 35.8, "principal_values": [31.1, 31.6, 44.6]}, {"atom": "C153", "isotope": "C-13", "isotropic": 30.4, "principal_values": [26.3, 26.8, 38.0]}, {"atom": "C284", "isotope": "C-13", "isotropic": 18.2, "principal_values": [16.7, 17.6, 20.3]}], "localised_orbitals": [{"eV": -0.11, "spin": "up", "filling": 1.0, "share_on_the_near_atoms": 0.58, "largest_shares": {"Si171": 0.38, "C155": 0.07, "C153": 0.06}}, {"eV": 1.74, "spin": "down", "filling": 0.0, "share_on_the_near_atoms": 0.66, "largest_shares": {"Si171": 0.23, "C284": 0.14, "N185": 0.09, "C151": 0.06}}, {"eV": 2.16, "spin": "up", "filling": 0.0, "share_on_the_near_atoms": 0.7, "largest_shares": {"C284": 0.31, "N185": 0.13}}], "included_correction_for_periodic_images_eV": 0.37}, {"charge": "+1", "net_spin_moment_mu_B": 0, "atoms": [{"atom": "C284", "bonds_angstrom": {"N185": 1.529, "C156": 1.647, "C165": 1.656, "C151": 1.685}, "bond_angles_degrees": [105.9, 107.4, 108.4, 108.4, 112.8, 114.1], "iao_charge": 0.2}, {"atom": "F285", "bonds_angstrom": {"Si166": 1.6}, "iao_charge": -0.52}, {"atom": "Si166", "bonds_angstrom": {"F285": 1.6, "C159": 1.837, "C151": 1.864, "C152": 1.901}, "bond_angles_degrees": [104.6, 105.0, 107.3, 109.4, 112.9, 117.5], "iao_charge": 1.35, "iao_charge_in_the_clean_stack": 1.0}, {"atom": "C181", "bonds_angstrom": {"H182": 1.083, "C152": 1.69, "Si178": 1.83, "Si168": 1.835}, "bond_angles_degrees": [66.1, 68.2, 110.2, 111.9, 120.8, 123.9], "iao_charge": -0.68, "iao_charge_in_the_clean_stack": -0.79}], "new_bonds_angstrom": {"C151–C284": 1.68, "C152–C181": 1.69, "C156–C284": 1.65, "C165–C284": 1.66, "Si166–F285": 1.6, "N185–C284": 1.53}, "broken_bonds_angstrom": {"Si166–C181": 2.75}, "largest_move_of_a_host_atom_angstrom": {"within 5 Å": 0.68, "beyond": 0.17}, "included_correction_for_periodic_images_eV": 0.07, "near_atoms_angstrom": {"C151": [0.87, 0.04, -1.24], "F285": [-0.5, 1.26, 0.79], "Si166": [-0.42, 1.3, -0.8], "C284": [0.45, -1.52, -0.75], "N185": [0.45, -1.71, 0.76], "C165": [-1.07, -1.82, -1.32], "C159": [-2.13, 1.02, -1.44], "Si205": [-0.87, -2.25, 1.81], "H182": [0.0, 3.13, 0.95], "C156": [1.57, -2.57, -1.34], "C152": [0.03, 3.06, -1.37], "Si195": [1.83, -2.63, 1.45], "C181": [0.19, 3.81, 0.13], "Si150": [-1.22, -1.87, -3.25], "Si179": [-1.68, -3.52, -0.8], "O268": [-3.38, 2.11, 0.83], "Si174": [3.38, -2.14, -0.83], "Si168": [1.73, 3.81, -0.87], "Si141": [1.7, -2.64, -3.25], "Si171": [1.28, -4.37, -0.66], "Si178": [-1.19, 4.52, -0.84]}}, {"charge": "0", "net_spin_moment_mu_B": 1, "atoms": [{"atom": "C284", "bonds_angstrom": {"N185": 1.535, "C165": 1.65, "C156": 1.657, "C151": 1.688}, "bond_angles_degrees": [105.8, 108.3, 108.3, 109.2, 111.9, 113.4], "iao_charge": 0.2}, {"atom": "F285", "bonds_angstrom": {"Si166": 1.599}, "iao_charge": -0.53}, {"atom": "C181", "bonds_angstrom": {"H182": 1.086, "Si168": 1.903, "Si178": 1.944}, "bond_angles_degrees": [89.0, 130.5, 132.2], "iao_charge": -0.69, "iao_charge_in_the_clean_stack": -0.79}, {"atom": "Si166", "bonds_angstrom": {"F285": 1.599, "C159": 1.857, "C152": 1.876, "C151": 1.895}, "bond_angles_degrees": [105.5, 105.6, 107.7, 111.2, 113.4, 113.4], "iao_charge": 1.33, "iao_charge_in_the_clean_stack": 1.0}], "new_bonds_angstrom": {"C151–C284": 1.69, "C156–C284": 1.66, "C165–C284": 1.65, "Si166–F285": 1.6, "N185–C284": 1.54}, "broken_bonds_angstrom": {"Si166–C181": 3.13}, "largest_move_of_a_host_atom_angstrom": {"within 5 Å": 0.93, "beyond": 0.19}, "hirshfeld_spins": {"C181": 0.62}, "hyperfine_couplings_MHz": [{"atom": "C181", "isotope": "C-13", "isotropic": 88.5, "principal_values": [16.7, 19.9, 229.1]}, {"atom": "F285", "isotope": "F-19", "isotropic": 66.1, "principal_values": [44.3, 45.5, 108.5]}, {"atom": "H182", "isotope": "H-1", "isotropic": -59.2, "principal_values": [-93.9, -57.4, -26.3]}, {"atom": "C152", "isotope": "C-13", "isotropic": 40.9, "principal_values": [34.6, 34.7, 53.6]}], "localised_orbitals": [{"eV": 0.22, "spin": "up", "filling": 1.0, "share_on_the_near_atoms": 0.68, "largest_shares": {"C181": 0.44, "C152": 0.11}}, {"eV": 3.02, "spin": "down", "filling": 0.0, "share_on_the_near_atoms": 0.59, "largest_shares": {"C181": 0.39, "Si178": 0.08, "H182": 0.07, "Si168": 0.06}}], "included_correction_for_periodic_images_eV": 0.0}, {"charge": "−1", "net_spin_moment_mu_B": 0, "atoms": [{"atom": "C284", "bonds_angstrom": {"N185": 1.522, "C165": 1.651, "C156": 1.656, "C151": 1.707}, "bond_angles_degrees": [106.4, 107.6, 107.8, 108.0, 112.4, 114.7], "iao_charge": 0.2}, {"atom": "F285", "bonds_angstrom": {"Si166": 1.599}, "iao_charge": -0.53}, {"atom": "Si166", "bonds_angstrom": {"F285": 1.599, "C159": 1.861, "C152": 1.874, "C151": 1.898}, "bond_angles_degrees": [104.5, 106.2, 107.2, 111.7, 112.9, 114.2], "iao_charge": 1.33, "iao_charge_in_the_clean_stack": 1.0}, {"atom": "C181", "bonds_angstrom": {"H182": 1.093, "Si211": 1.994, "Si178": 1.998, "Si168": 2.013}, "bond_angles_degrees": [82.2, 103.9, 106.7, 109.3, 110.0, 137.0], "iao_charge": -0.89, "iao_charge_in_the_clean_stack": -0.79}], "new_bonds_angstrom": {"C151–C284": 1.71, "C156–C284": 1.66, "C165–C284": 1.65, "Si166–F285": 1.6, "C181–Si211": 1.99, "N185–C284": 1.52}, "broken_bonds_angstrom": {"Si166–C181": 3.4}, "largest_move_of_a_host_atom_angstrom": {"within 5 Å": 1.18, "beyond": 0.34}, "included_correction_for_periodic_images_eV": 0.12}], "higher_forms_with_the_passivant": {"charge +1": {"r²SCAN": [{"eV_higher": 2.92, "net_spin_moment_mu_B": 0, "new_bonds_angstrom": {"C151–C156": 1.69, "C152–C181": 1.7, "C156–C284": 1.51, "C165–C284": 1.67, "Si166–F285": 1.6, "Si171–C284": 2.23, "N185–C284": 1.51}, "broken_bonds_angstrom": {"C156–Si171": 2.99, "Si166–C181": 2.81}}, {"eV_higher": 3.36, "net_spin_moment_mu_B": 0, "new_bonds_angstrom": {"C151–C284": 1.62, "C165–C284": 1.58, "N185–C284": 1.28, "Si195–F285": 1.58}, "broken_bonds_angstrom": {"N185–Si195": 3.46}}, {"eV_higher": 3.78, "net_spin_moment_mu_B": 0, "new_bonds_angstrom": {"C151–F285": 1.46, "C156–C284": 1.54, "C165–C284": 1.55, "N185–C284": 1.37}}, {"eV_higher": 4.16, "net_spin_moment_mu_B": 0, "new_bonds_angstrom": {"C151–C284": 1.55, "C156–C284": 1.55, "C165–C284": 1.54, "N185–F285": 1.43}}]}, "charge 0": {"r²SCAN": [{"eV_higher": 1.54, "net_spin_moment_mu_B": 1, "new_bonds_angstrom": {"C156–C284": 1.54, "C165–C284": 1.54, "Si166–F285": 1.66, "N185–C284": 1.37}}, {"eV_higher": 1.78, "net_spin_moment_mu_B": 1, "new_bonds_angstrom": {"C151–C284": 1.62, "C165–C284": 1.57, "N185–C284": 1.28, "Si195–F285": 1.58}, "broken_bonds_angstrom": {"N185–Si195": 3.45}}, {"eV_higher": 3.38, "net_spin_moment_mu_B": 1, "new_bonds_angstrom": {"C156–C284": 1.54, "C165–C284": 1.53, "Si167–F285": 1.7, "N185–C284": 1.35}}, {"eV_higher": 4.11, "net_spin_moment_mu_B": 1, "new_bonds_angstrom": {"C151–C284": 1.59, "C156–C284": 1.59, "C165–C284": 1.58, "N185–F285": 1.43}}]}, "charge −1": {"r²SCAN": [{"eV_higher": 2.01, "net_spin_moment_mu_B": 0, "new_bonds_angstrom": {"C151–C284": 1.62, "C165–C284": 1.58, "N185–C284": 1.29, "Si195–F285": 1.58}, "broken_bonds_angstrom": {"N185–Si195": 3.44}}, {"eV_higher": 2.21, "net_spin_moment_mu_B": 0, "new_bonds_angstrom": {"C156–C284": 1.59, "C165–C284": 1.57, "N185–C284": 1.35, "Si195–F285": 1.66}}]}}, "run_times": ["r²SCAN relaxation in our DFT code, 37 runs (283 to 284 atoms): 42 to 916 s each on 16 vCPUs (AMD EPYC, Intel Xeon, Intel Xeon 6975P-C).", "search of the defect's forms with the learned potential PET-MAD, 7 runs (283 to 284 atoms): 481 to 1,341 s each on 16 vCPUs (AMD EPYC).", "r²SCAN single point with a search for lower states in our DFT code, 9 runs (283 to 284 atoms): 96 to 495 s each on 16 vCPUs (AMD EPYC, AMD EPYC 9755, Intel Xeon, Intel Xeon 6975P-C).", "r²SCAN rough single points on the proposed forms in our DFT code, 12 runs (283 to 284 atoms): 20 to 287 s each on 16 vCPUs (AMD EPYC, AMD EPYC 9755, Intel Xeon, Intel Xeon Platinum 8259CL).", "relaxations with a learned potential, and not DFT, 28 runs (283 to 284 atoms): 7 to 36 s each on one shared H100.", "HSE06 relaxation in our DFT code, 5 runs (283 to 284 atoms): 272 to 1,111 s each on 16 vCPUs (AMD EPYC, Intel Xeon).", "HSE06 single point with a search for lower states in our DFT code, 14 runs (283 to 284 atoms): 31 to 70 s each on one H100.", "HSE06 relaxation in our DFT code, 10 runs (283 to 284 atoms): 15 to 39 s each on one H100.", "r²SCAN relaxation in our DFT code, 32 runs (283 to 284 atoms): 10 to 47 s each on one H100.", "r²SCAN single point with a search for lower states in our DFT code, 5 runs (284 atoms): 11 to 13 s each on one H100.", "HISS single point with a search for lower states in our DFT code, 10 runs (283 to 284 atoms): 46 to 137 s each on one H100.", "HISS single point with a search for lower states in our DFT code (283 atoms): 56 s on one H200.", "TASK single point with a search for lower states in our DFT code, 10 runs (283 to 284 atoms): 11 to 29 s each on one H100.", "TASK single point with a search for lower states in our DFT code (283 atoms): 86 s on 16 vCPUs (AMD EPYC)."]}